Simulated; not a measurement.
{"formula": "LuGa3", "space_group": "Pm-3m", "property": "electron–phonon coupling and superconductivity", "method": {"name": "Harmonic phonons and their coupling to the electrons by linear response in r²SCAN, without spin–orbit coupling, and then the isotropic Eliashberg equations, with an assumed μ* of 0.13, the conventional value (arXiv:cond-mat/9604124), which we take at the phonons' root mean square energy", "program": "dft", "known_error": "In our tests on 39 superconductors it gave 0.3 to 5.5 times the measured transition temperature, and typically 1.3 times, on 20 its λ was typically 1.5 times the value inferred from experiment, and a few metals that hardly superconduct, or don't, got transitions of up to 12 K."}, "notes": ["The mesh of phonons stands for a supercell 12 Å wide. The electrons' smearing of 0.4 eV, with which the phonons were calculated, can hide a weak charge-density wave. For the sums over the Fermi surface, the phonons and their coupling were interpolated onto a much denser mesh.", "Our own script gets the gap at 0 K, which is Δ and not 2Δ, from the isotropic transition by Mitrović's fit, the coherence length from that gap, and the penetration depth from λ and the plasma energy, as means over directions for a crystal without defects."], "values": {"electron_phonon_coupling_lambda": 0.62, "lambda_by_the_element_that_moves": {"Lu": 0.17, "Ga": 0.46}, "three_lowest_branches_share_of_lambda_percent": 34, "most_strongly_coupled_share_of_the_zone_that_gives_half_of_lambda_percent": 46, "superconducting_temperature_K": 2.5, "superconducting_temperature_at_other_mu_star_K": {"0.10": 3.6, "0.16": 1.6}, "superconducting_temperature_anisotropic_K": 2.7, "superconducting_temperature_by_mcmillans_formula_K": 2.8, "superconducting_temperature_by_allen_and_dynes_formula_K": 2.8, "superconducting_gap_meV": 0.39, "gap_spread_percent": 27, "london_penetration_depth_nm": 33, "coherence_length_nm": 320, "sommerfeld_coefficient_with_phonon_enhancement_mJ_per_K2_per_mol_of_formula_units": 6.6, "states_of_both_spins_at_fermi_level_per_eV_per_atom": 0.43, "plasma_energy_eV": 7.5, "root_mean_square_fermi_speed_1e6_m_per_s": 0.96, "coupling_weighted_logarithmic_mean_phonon_energy_meV": 13, "coupling_weighted_root_mean_square_phonon_energy_meV": 15, "lambda_times_mean_square_phonon_energy_meV2": 140, "phonon_energy_below_which_half_of_lambda_lies_meV": 13, "highest_phonon_energy_meV": 24}, "measured": ["The measured electron–phonon coupling is 0.55, by McMillan's formula, from the critical and Debye temperatures, on a single crystal (Svanidze and Morosan, arXiv:1205.6836, 2012).", "The measured superconducting critical temperature is 2.2 ± 0.25 K, by magnetisation, heat capacity and resistivity, on a single crystal (Svanidze and Morosan, arXiv:1205.6836, 2012).", "The measured Sommerfeld coefficient is 8.52 mJ/K² per mole of formula units, below 8 K, from the heat capacity, on a single crystal (Svanidze and Morosan, arXiv:1205.6836, 2012).", "The coupling isn't measured directly. It is fitted to a tunnelling spectrum, or worked out from the critical temperature with an assumed Coulomb repulsion.", "A measured coefficient includes the enhancement of the electrons' mass by phonons and by spin fluctuations.", "Measured: Sommerfeld coefficient 2.13 mJ/(K² mol of atoms) (below 8 K, from the heat capacity, on a single crystal).", "Measured: electron–phonon coupling constant 0.55 (cubic AuCu3-type, single crystal, by McMillan's formula, specific heat with McMillan inversion).", "Measured: superconducting temperature 2.3 K."], "structure": {"cell": {"a": 4.163}, "sites": [["Lu", "1a", 0, 0, 0], ["Ga", "3c", 0, 0.5, 0.5]], "relaxed_in": "r²SCAN", "starting_structure": "a measured one from the Crystallography Open Database"}, "ground_state": {"method": "r²SCAN", "program": "dft", "energy_above_hull_meV_per_atom": 0, "magnetic_order": "none"}, "notes_on_the_results": {"notes": ["The anisotropic transition temperature is from equations that let the gap vary over the Fermi surface, and follow the density of states away from the Fermi level. At a quarter of that temperature, the middle 90% of the states at the Fermi level have gaps of 0.34 to 0.45 meV, a spread of 27% of their mean.", "With an eighth of the points on the mesh for the Fermi surface, λ comes out 1% higher, and the transition 0.1 K higher. The full mesh's density of states is within 3% of the converged one. The phonons' own mesh wasn't refined. The phonons were calculated directly at none of the wavevectors that would double the primitive cell, so an instability there could be missed."]}, "run_times": {"this_property": ["r²SCAN single point (4 atoms, 128 k-points): 2 s on 4 vCPUs (AMD EPYC 9R45).", "r²SCAN relaxation, 2 runs (4 atoms, 2 steps): 5 s (500 k-points) and 6 s (2,916 k-points) on 4 vCPUs (Intel Xeon).", "r²SCAN DFPT electron–phonon coupling with its ground state, Boltzmann resistivity and Eliashberg equations (4 atoms, 9×9×9 k-mesh, 3×3×3 q-mesh, 24×24×24 fine k- and q-mesh): 1.9 min on 16 vCPUs (AMD EPYC).", "Together these used 32 vCPU-minutes."]}}